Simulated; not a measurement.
{"formula": "Zr6CrSb2", "space_group": "P-62m", "property": "altermagnetism and spin splitting", "method": {"name": "r²SCAN", "program": "dft", "known_error": "Its classing of a given order agreed with a second analysis for all 137 antiferromagnets in our tests, so it is as sure as the calculated order and structure."}, "notes": ["The values leave out spin–orbit coupling.", "The remaining notes are on the crystal's structure and ground state.", "r²SCAN puts the magnetic metals Cr, Fe and Co too low in energy beside many of their compounds, so one that has been made can seem unstable, most of all where that element is among its competing phases.", "r²SCAN can give a metal moments that are too large, or that the real one lacks, and can choose the wrong order."], "caution": "The crystal's structure or ground state is in some doubt; see the notes after the results.", "structure": {"cell": {"a": 7.783, "c": 3.766}, "sites": [["Zr", "3f", 0.4016, 0, 0], ["Zr", "3g", 0.7559, 0, 0.5], ["Cr", "1a", 0, 0, 0], ["Sb", "2d", "1/3", "2/3", 0.5]], "relaxed_in": "r²SCAN", "starting_structure": "a calculated one from the Alexandria database"}, "values": {"is_altermagnet": false, "largest_spin_moment_within_a_sphere_μB": 2.63}, "ground_state": {"method": "r²SCAN", "program": "dft", "energy_above_hull_meV_per_atom": 28, "magnetic_order": "antiferromagnetic", "kind_of_order_is_decided_in_this_method": false}, "notes_on_the_results": {"notes": ["In the calculated order, spins are parallel out to 7.53 Å, and opposed in 2/3 of the Cr–Cr pairs at 7.78 Å and in 2/3 at 8.65 Å. The real crystal's pattern can be another.", "It isn't an altermagnet, since a translation takes one spin's atoms to the other's, which makes the two spins' bands the same at every k-point. None of the orders that were searched is one.", "The remaining notes are on the crystal's structure and ground state.", "The magnetic order is undecided, since the lowest states are too close to rank with confidence."]}}